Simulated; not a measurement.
{"formula": "WAs2", "space_group": "C2/m", "property": "surface energy and work function", "of": {"face": "(2 0 -1)", "termination": "As, with As at 0.26 Å and W at 0.88 Å beneath it as cut"}, "method": {"name": "r²SCAN on a slab", "program": "dft", "known_error": "In our r²SCAN tests, work functions were 0.2 eV too low on average and up to 0.7 (37 faces of 16 crystals), and five elements' mean surface energies within 21% of measurement; compounds' are untested."}, "notes": ["The surface stress is rough: in our test on one face of a metal, it went from 0.8 to 1.9 N/m with the mesh and the thickness.", "The slab is bare and stoichiometric. A learned potential (PET-OMat) chose its cut and starting positions, from which r²SCAN relaxed it. A reconstruction may have been missed, and no other thickness was tried.", "The values leave out spin–orbit coupling."], "caution": "The crystal's structure or ground state is in some doubt; see the notes after the results.", "structure": {"cell": {"a": 9.071, "b": 3.35, "c": 7.711, "beta": 119.38}, "sites": [["W", "4i", 0.1528, 0, 0.2014], ["As", "4i", 0.1454, 0, 0.5321], ["As", "4i", 0.4037, 0, 0.1072]], "relaxed_in": "r²SCAN", "starting_structure": "a calculated one from the Materials Project", "slab": {"atoms": 18, "thickness_A": 13.5, "surface_cell": {"a": 3.35, "b": 6.96, "gamma": 76.1}}}, "values": {"surface_energy_J_per_m2": 0.57, "work_function_eV": 5.09, "tensile_surface_stress_averaged_over_directions_N_per_m": 3.1, "outer_atoms_move_out_from_slab_middle_A": {"As": 0.07}}, "ground_state": {"method": "r²SCAN", "program": "dft", "energy_above_hull_meV_per_atom": 17, "magnetic_order": "none"}, "notes_on_the_results": {"notes": ["The cut breaks 8.8 W–As (2.71 Å) and 4.4 As–As (2.43 Å) bonds per nm², besides 8.8 As–As (2.96 Å) contacts, for the two new faces together.", "The remaining notes are on the crystal's structure and ground state.", "Learned potentials relaxed some other structures of this formula and put them higher, and DFT didn't calculate them, so one may still be lower."]}, "run_times": {"this_property": ["The learned potential PET-OMat, first guess at the structure, which DFT may not use (6 atoms): 11 s on 4 vCPUs (Intel Xeon).", "The learned potential PET-OMat, screening and relaxations of candidate slabs, 3 runs (at most 112 atoms): from 25 s (1 face) to 2.2 min (13 faces) on 16 vCPUs (AMD EPYC), summing to 3.0 min.", "r²SCAN relaxation in a fixed cell, 3 runs (cell with vacuum, 6 steps): from 21 s (12 atoms, 121 k-points) to 45 s (18 atoms, 66 k-points) on 16 vCPUs (AMD EPYC), summing to 1.7 min.", "r²SCAN single point, 6 runs: from 18 s (12 atoms, 289 k-points, cell with vacuum) to 36 s (18 atoms, 136 k-points, cell with vacuum) on 16 vCPUs (AMD EPYC), summing to 2.8 min.", "Together these used 2.0 vCPU-hours.", "These runs were for 3 cuts of its faces together."]}}